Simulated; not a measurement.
{"formula": "MgBe2Te3", "space_group": "Cc", "property": "point defect", "of": {"defect": "F on Te's site", "site": ["Te", "4a", 0.3554, 0.3986, 0.0976]}, "method": {"name": "r²SCAN+rVV10 supercell at one k-point, searched from several starting structures in PBEsol, corrected for its size, and set against HSE06's band edges", "program": "VASP 6.6.1, with our DFT code for the band edges and the permittivity, and pydefect 0.10.1 for the correction"}, "notes": ["Charges from +1 to −1 were calculated, in a supercell of 48 atoms whose images lie 11.0 Å apart. There, at one mean-value k-point, away from Γ, VASP relaxed 13 defect structures with PBEsol, and then, with r²SCAN+rVV10, the best at each charge that the defect held. A relaxation stops, often at its first step in the second functional, once it is predicted to gain under 4 meV more in the first or 8 meV in the second, and that gain is counted. One that runs out of steps may have up to 50 meV left. The size correction (after Kumagai and Oba) uses a static permittivity of 8.2 to 8.3 by axis. Of three sites it is on the one that is lowest at a charge of +1, by 0.20 and 0.22 eV in PBEsol. Its other charges were started only there, and on another site its levels may differ.", "F₂ is taken as no richer than at 1000 K and 1 bar, and all else is at 0 K.", "The remaining notes are on the crystal's structure and ground state.", "The gap in r²SCAN+rVV10 is typically 20 to 30% too narrow, by our tests.", "With spin–orbit coupling a gap in r²SCAN+rVV10 is usually too narrow, so it needn't be nearer the real one than the gap without."], "caution": "Some of these results are doubtful; see the notes after them.", "structure": {"cell": {"a": 7.219, "b": 12.614, "c": 7.152, "beta": 108.58}, "sites": [["Mg", "4a", 0, 0.0862, 0], ["Be", "4a", 0.0011, 0.4165, 0.9937], ["Be", "4a", 0.497, 0.2427, 0.9929], ["Te", "4a", 0.3554, 0.3986, 0.0976], ["Te", "4a", 0.3602, 0.233, 0.6262], ["Te", "4a", 0.4034, 0.08, 0.1295]], "relaxed_in": "r²SCAN+rVV10", "starting_structure": "a calculated one from the Alexandria database"}, "values": {"host_band_gap_eV": 2.76, "stable_charges": [1, -1], "transition_levels": [{"charges": "+1/-1", "above_valence_band_eV": 1.85, "below_conduction_band_eV": 0.9}], "formation_energy_with_fermi_level_at_valence_band_top_eV": {"+1": 0.61, "0": 2.56, "-1": 4.32}, "formation_energy_with_fermi_level_in_mid_gap_eV": 1.99, "growth_for_these_energies": {"favours_the_defect": "most", "chemical_potentials_from_elements_at_0_K_eV": {"F": -5.29, "Te": -0.92}, "in_equilibrium_with": ["the phases into which the crystal would decompose, in its place", "elemental Be", "solid BeTe from the Materials Project", "solid BeF₂ from the Materials Project"]}, "capture_of_a_carrier": {"charge_before": -1, "captures": "hole", "zero_phonon_line_eV": 1.75, "relaxation_energy_eV": 0.84, "mean_phonon_energy_meV": 31, "huang_rhys_factor": 27.3, "classical_barrier_to_nonradiative_capture_eV": 0.25, "emission_peak_if_radiative_eV": 0.91, "emission_width_at_300_K_eV": 0.52}}, "ground_state": {"method": "r²SCAN+rVV10", "program": "our DFT code", "energy_above_hull_meV_per_atom": 45, "magnetic_order": "none"}, "notes_on_the_results": {"notes": ["Aligned by the mean electrostatic potential, HSE06's valence-band top lies 0.28 eV below r²SCAN+rVV10's, and its conduction-band bottom 0.11 eV above r²SCAN+rVV10's, whose gap is 2.37 eV with the supercell's settings. These values leave out spin–orbit coupling, which narrows the ground state's gap by 0.26 eV. Unless it is said below, a deep level stays put while those edges move, so its depth changes by that edge's shift.", "The level (+1/−1) takes more than one electron at once (negative U), and there the charge 0 lies 0.10 eV higher.", "At a charge of +1, it has 2 Mg at 1.90 Å, where Te had 2 Be at 2.44 Å and 2 Mg at 2.74 to 2.76 Å (of which 2 Be are now 3.57 to 3.68 Å away), and lies 1.0 Å off the site. At a charge of −1, it has 1 Be at 1.51 Å and 1 Mg at 1.95 Å, where Te had 2 Be at 2.44 Å and 2 Mg at 2.74 to 2.76 Å (of which 1 Mg is now 3.08 Å away and 1 Be is now 3.24 Å away), and lies 1.3 Å off the site, and 2 Mg atoms have moved 0.9 to 1.0 Å towards the defect's site.", "These energies put the crystal 45 meV per atom above its competing phases of other formulas, so it is taken as level with them, which narrows the chemical potentials' range or fixes them.", "At a charge of −1 the defect can capture a hole from the valence-band top, which frees 1.75 eV. The atoms then move, by 5.9 amu^½ Å in mass-weighted distance, and give 0.84 eV to phonons, so the emission peaks at 0.91 eV. Of that relaxation, 0.07 eV is the correction for the cell's size, mostly for the ions' polarisation beyond it. The motion and its forces are only those within the cell. By the forces that set off that motion, the phonons' mean energy is 31 meV, and so the Huang–Rhys factor is 27. That makes the band 0.38 eV wide at half its height in the cold, and 0.52 eV at 300 K. The two states' parabolas cross 0.25 eV up, which is the classical barrier to capture without light. Any error in HSE06's gap passes into these energies. This capture is at the level (0/−1), 1.75 eV above the valence-band top and 1.00 eV below the conduction-band bottom. That isn't among the levels above, since the state at a charge of 0 misses being stable by 0.10 eV where it comes nearest. In that state, with one unpaired electron and 47% of the atoms' spin on one Mg, one Be and one F, it has 1 Be at 1.54 Å and 1 Mg at 1.97 Å, where Te had 2 Be at 2.44 Å and 2 Mg at 2.74 to 2.76 Å (of which 1 Mg is now 3.17 Å away and 1 Be is now 3.53 Å away), and lies 1.0 Å off the site, and one Mg atom has moved 0.7 Å towards the defect's site. Stiff modes rule the phonons' mean energy, so the Huang–Rhys factor is a lower bound. In our tests in GaN, this method's emission peaks were 0.15 to 0.9 eV too low.", "Only the nearest neighbours are listed, so longer bonds may be left out. HSE06 often makes so wide a gap too narrow, by a few tenths of an eV or, in the widest, by over 2 eV, so levels may lie further from one edge or both than is given, and one just inside the true gap may be missed. The edges' error also passes into the formation energies of charged states, and of those with a shallow or localised carrier."], "on_the_method": {"known_error": "Twenty donors' levels were 0.15 eV from measured ones on average, but the seven deeper than 0.1 eV were 0.4 off and the worst 1.4; formation energies were 0.5 eV off for Schottky and Frenkel pairs, nearly all in halides, and a like calculation of neutral oxygen vacancies was 0.8 eV off."}}, "run_times": {"this_property": ["Our DFT code, r²SCAN single point, 2 runs (12 atoms): 15 s (36 k-points) and 30 s (135 k-points) on 4 vCPUs (AMD EPYC).", "Our DFT code, r²SCAN single point with band energies (12 atoms, 36 k-points, bands at 79 k-points): 15 s on 16 vCPUs (AMD EPYC).", "Our DFT code, r²SCAN single point with band energies, 2 runs (12 atoms, 36 k-points): 17 s (bands at 8 k-points) and 21 s (bands at 20 k-points) on 4 vCPUs (AMD EPYC).", "Our DFT code, HSE06 single point with band energies (12 atoms, 36 k-points, bands at 1 k-point): 4.2 min on 16 vCPUs (Intel Xeon).", "Our DFT code, r²SCAN single point with band energies (12 atoms, 4×4×4 k-mesh, bands at 4 k-points): 16 s on 4 vCPUs (Intel Xeon 6975P-C).", "Our DFT code, r²SCAN DFPT Γ-point phonons, permittivity and Born charges with their ground state (12 atoms, 60 k-points, further k-points of its own for the field's response): 6.7 min on 4 vCPUs (Intel Xeon Platinum 8488C).", "pydefect, finite-size charge corrections, 13 runs: 1 to 2 s each on 4 vCPUs (AMD EPYC), summing to 25 s.", "Its runs, timed or not, include those on the perfect crystal, and any on an element, but not those behind its hull of competing phases."]}}